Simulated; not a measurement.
{"formula": "BaCaPCl", "space_group": "R3m", "property": "Bader charges", "method": {"name": "r²SCAN+rVV10, with Bader's analysis of the density", "program": "our DFT code", "known_error": "In our tests on over 100 crystals, our DFT code's and VASP's mean charges of an element differed by 0.01 e in the median, and by about 0.3 e at most, in perchlorates, where our DFT code's match a calculation with all the electrons."}, "notes": ["A Bader charge is not an oxidation state: in a salt it's usually smaller, and in an alloy it also counts how the atoms share the space.", "Our own script averages the atoms' charges, and gives any maximum of the density on a bond between two like atoms of a non-metal or metalloid to those atoms.", "The remaining notes are on the crystal's structure and ground state.", "The gap in r²SCAN+rVV10 is typically 20 to 30% too narrow, by our tests."], "structure": {"cell": {"a": 4.395, "c": 21.377}, "sites": [["Ba", "3a", 0, 0, 0], ["Ca", "3a", 0, 0, 0.48], ["P", "3a", 0, 0, 0.7502], ["Cl", "3a", 0, 0, 0.2335]], "relaxed_in": "r²SCAN+rVV10", "starting_structure": "a calculated one from the Alexandria database"}, "values": {"mean_charges_e": {"Ba": 1.36, "Ca": 1.48, "P": -1.95, "Cl": -0.89}, "mean_basin_volumes_Å3": {"Ba": 28.4, "Ca": 15.2, "P": 40.1, "Cl": 35.5}}, "ground_state": {"method": "r²SCAN+rVV10", "program": "our DFT code", "energy_above_hull_meV_per_atom": 44, "magnetic_order": "none"}, "run_times": {"this_property": ["Our DFT code, r²SCAN+rVV10 single point with Bader charges (4 atoms, 392 k-points): 15 s on 4 vCPUs (Intel Xeon)."]}}